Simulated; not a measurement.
{"formula": "Sr2AuZn4Ga3", "space_group": "P-4m2", "property": "orbital make-up of the electronic states", "method": {"name": "r²SCAN, with Löwdin's projections of the states", "program": "our DFT code", "known_error": "In our tests on 61 crystals, our DFT code and VASP agreed within 0.05 eV on a centre and 1 point on a share nine times in ten, but another choice of orbitals often changes a share by 10 to 60% of itself, and typically moves a centre by 0.1 eV, or by 0.3 for an early metal's d and 0.7 for a metal's p."}, "notes": ["Our DFT code projects the states on free atoms' orbitals, made orthogonal by Löwdin's method, and our own script averages over energy, so counts and shares are approximate.", "A shell's centre is the mean energy of the middle 80% of its filled states, over all its element's atoms, and its marks are the means around their 10% and 90% points. Its count includes its share of the bonds, so a formally empty shell has one too.", "In our tests against measurement (in arXiv:1505.05245 and arXiv:2007.11150), r²SCAN put the d states of Zn and Cd 1.6 to 3.2 eV too high.", "Energies are from the Fermi level, and states are counted down to −12 eV, or −17 for Zn 3d, Ga 4s and Ga 4p. A shell may have gaps between its marks, so its centre is a mean and needn't be a level. Weight in a distant band can pull a mark far out, and the centre too.", "Densities of states are of both spins, and are converged to about 5%, except beside narrow peaks and in dips. Those at the Fermi level are averaged over about 0.1 eV, so beside a steep edge they take in its tail.", "The rest of the states lies in shells that aren't named, such as most elements' outer s, or in no orbital, as between the atoms. Most metals' empty p shells aren't projected on, so their neighbours' counts and shares take in part of that weight.", "The empty d shell of Sr is projected on for the shares, and not for the counts.", "The d shell of Sr is wide enough to take in part of the neighbours' states, so its weight at the Fermi level can be too high.", "These states are calculated without spin–orbit coupling, which would split Au 5d."], "structure": {"cell": {"a": 4.4, "c": 10.558}, "sites": [["Sr", "2g", 0, 0.5, 0.2504], ["Au", "1a", 0, 0, 0], ["Zn", "1c", 0.5, 0.5, 0.5], ["Zn", "1d", 0, 0, 0.5], ["Zn", "2g", 0, 0.5, 0.869], ["Ga", "1b", 0.5, 0.5, 0], ["Ga", "2g", 0, 0.5, 0.6292]], "relaxed_in": "r²SCAN", "starting_structure": "a calculated one from the Alexandria database"}, "values": {"filled_shells": {"Au 5d": {"electrons_per_atom": 9.7, "centre_eV": -4.81, "lower_mark_eV": -6.3, "upper_mark_eV": -3.6}, "Zn 3d": {"electrons_per_atom": 10.0, "centre_eV": -7.48, "lower_mark_eV": -7.8, "upper_mark_eV": -7.1}, "Ga 4s": {"electrons_per_atom": 1.6, "centre_eV": -6.25, "lower_mark_eV": -8.7, "upper_mark_eV": -2.2}, "Ga 4p": {"electrons_per_atom": 3.3, "centre_eV": -2.31, "lower_mark_eV": -6.2, "upper_mark_eV": -0.4}}, "states_at_the_fermi_level_per_eV_per_atom": 0.48, "mean_states_per_eV_per_atom_in_ranges_from_the_fermi_level": {"−1.5 to 0 eV": 0.42, "−0.3 to 0 eV": 0.41, "0 to 0.3 eV": 0.43, "0 to 1.5 eV": 0.33}, "shares_at_the_fermi_level_percent": {"Ga 4p": 39, "Sr 4d": 32, "Ga 4s": 2, "Au 5d": 2, "Zn 3d": 1, "the rest": 23}, "states_at_the_fermi_level_per_eV_per_atom_of_its_element": {"Sr 4d": 0.76, "Au 5d": 0.098, "Zn 3d": 0.014, "Ga 4s": 0.04, "Ga 4p": 0.62}}, "ground_state": {"method": "r²SCAN", "program": "our DFT code", "energy_above_hull_meV_per_atom": 39, "magnetic_order": "none"}, "notes_on_the_results": {"notes": ["Within 1.5 eV of the Fermi level the density of states, per eV and atom and averaged over about 0.1 eV, is highest (0.51) at −0.95 eV. It stays above half of that from −2.38 to +1.43 eV, which reaches beyond those 1.5 eV. Within 1.5 eV of the Fermi level it is lowest (0.21) at the upper end of that range."]}, "run_times": {"this_property": ["Our DFT code, r²SCAN single point with density of states, 2 runs (10 atoms, 256 k-points, 1,575-point k-mesh for the density of states): 31 to 34 s each on 16 vCPUs (AMD EPYC).", "Of these, the runs added for the analysis of the shells (methods run: r²SCAN) used 9.1 vCPU-minutes.", "Of these, the runs added for the analysis of the Fermi level (methods run: r²SCAN) used 8.3 vCPU-minutes.", "A calculation may also rest on runs that weren't added for it."]}}